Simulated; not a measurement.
{"formula": "HfNb2Cr8Al", "space_group": "R3m", "property": "electric field gradients and quadrupole couplings", "method": {"name": "r²SCAN", "program": "dft", "known_error": "In our tests on 74 crystals, 83 quadrupole couplings of various elements lay typically 10% from the measured ones, and within 25% four times in five, though small ones can be far off."}, "notes": ["The gradients are for atoms at rest. Vzz is the tensor's principal value of largest size. A coupling is the size of eQVzz/h, for the isotope's tabulated quadrupole moment Q (Stone, IAEA, INDC(NDS)-0833, 2021). A site's number counts its element's sites in the structure's order.", "Spin–orbit coupling is left out, which can move the gradients at and beside Hf. In our tests it moved some heavy elements' by next to nothing, and Bi's in Bi₂Se₃ by over half.", "The remaining notes are on the crystal's structure and ground state.", "r²SCAN puts the magnetic metals Cr, Fe and Co too low in energy beside many of their compounds, so one that has been made can seem unstable, most of all where that element is among its competing phases."], "caution": "Some of these results are doubtful; see the notes after them.", "structure": {"cell": {"a": 4.883, "c": 23.855}, "sites": [["Hf", "3a", 0, 0, 0], ["Nb", "3a", 0, 0, 0.1266], ["Nb", "3a", 0, 0, 0.5028], ["Cr", "3a", 0, 0, 0.3137], ["Cr", "3a", 0, 0, 0.8135], ["Cr", "9b", 0.1674, 0.8326, 0.3968], ["Cr", "9b", 0.1666, 0.8334, 0.8969], ["Al", "3a", 0, 0, 0.6259]], "relaxed_in": "r²SCAN", "starting_structure": "a calculated one, made by putting other elements into a structure from the Materials Project or the Crystallography Open Database and relaxing it with the learned potential PET-OMat"}, "values": {"sites": {"Hf": {"Vzz_1e21_V_per_m2": -5.26, "asymmetry": 0.0, "isotope": "177Hf", "quadrupole_coupling_size_MHz": 428, "highest_NQR_line_MHz": 91.8}, "Nb1": {"Vzz_1e21_V_per_m2": -0.12, "asymmetry": 0.0, "isotope": "93Nb", "quadrupole_coupling_size_MHz": 0.895, "highest_NQR_line_MHz": 0.149}, "Nb2": {"Vzz_1e21_V_per_m2": 2.16, "asymmetry": 0.0, "isotope": "93Nb", "quadrupole_coupling_size_MHz": 16.7, "highest_NQR_line_MHz": 2.78}, "Cr1": {"Vzz_1e21_V_per_m2": -1.43, "asymmetry": 0.0, "isotope": "53Cr", "quadrupole_coupling_size_MHz": 5.2, "highest_NQR_line_MHz": 2.6}, "Cr2": {"Vzz_1e21_V_per_m2": -1.4, "asymmetry": 0.0, "isotope": "53Cr", "quadrupole_coupling_size_MHz": 5.07, "highest_NQR_line_MHz": 2.53}, "Cr3": {"Vzz_1e21_V_per_m2": 2.19, "asymmetry": 0.52, "isotope": "53Cr", "quadrupole_coupling_size_MHz": 7.95, "highest_NQR_line_MHz": 4.15}, "Cr4": {"Vzz_1e21_V_per_m2": -2.46, "asymmetry": 0.89, "isotope": "53Cr", "quadrupole_coupling_size_MHz": 8.92, "highest_NQR_line_MHz": 5.01}, "Al": {"Vzz_1e21_V_per_m2": -0.19, "asymmetry": 0.0, "Vzz_axis": "along c (towards a neighbouring Nb)", "isotope": "27Al", "quadrupole_coupling_size_MHz": 0.68, "highest_NQR_line_MHz": 0.204}}}, "ground_state": {"method": "r²SCAN", "program": "dft", "energy_above_hull_meV_per_atom": 212, "magnetic_order": "none"}, "notes_on_the_results": {"notes": ["By Löwdin's projections, Al's p orbital along the axis of Vzz holds 0.84 electrons, and the two across it 0.82 each on average. These counts move charge from anions to cations, so they compare only between sites with like neighbours, and to about 0.03 electron. In our tests an imbalance of under 0.2 electron followed the gradient poorly.", "At Hf, Nb1, Nb2, Cr1, Cr2, Cr3 and Cr4, a coarser mesh of k-points may change the gradient by up to a quarter, or by 0.04 × 10²¹ V/m² where it is small.", "Where the asymmetry is near 1, Vzz's sign and axis say little."]}, "run_times": {"this_property": ["r²SCAN single point with electric field gradients (12 atoms, 1,323 k-points): 26 s on 16 vCPUs (AMD EPYC).", "r²SCAN single point with electric field gradients (12 atoms, 500 k-points): 52 s on 4 vCPUs (AMD EPYC).", "r²SCAN single point (12 atoms, 500 k-points): 66 s on 4 vCPUs (Intel Xeon).", "Together these used 15 vCPU-minutes."]}}